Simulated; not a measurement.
{"formula": "Li4Y3NpTe8", "space_group": "R-3m", "property": "Bader charges", "method": {"name": "r²SCAN+rVV10, with Bader's analysis of the density", "program": "our DFT code", "known_error": "In our tests on over 100 crystals, our DFT code's and VASP's mean charges of an element differed by 0.01 e in the median, and by about 0.3 e at most, in perchlorates, where our DFT code's match a calculation with all the electrons."}, "notes": ["A Bader charge is not an oxidation state: in a salt it's usually smaller, and in an alloy it also counts how the atoms share the space.", "Our own script averages the atoms' charges, and gives any maximum of the density on a bond between two like atoms of a non-metal or metalloid to those atoms.", "The values leave out spin–orbit coupling.", "The remaining notes are on the crystal's structure and ground state.", "A partly filled 5f shell has several states in r²SCAN, and a calculation can end in one that is up to 0.1 eV per atom above the lowest, with another gap and another ranking of the magnetic orders.", "The ground state's moments on neptunium are the spins alone, without the orbital moments that spin–orbit coupling brings. The real moments on neptunium, and their order, may be quite different, or they may vanish.", "With moments on an open 5f shell, the gap in r²SCAN+rVV10 was typically one to two thirds of HSE06's in our tests, both without spin–orbit coupling, which may narrow them.", "With spin–orbit coupling a gap in r²SCAN+rVV10 is usually too narrow, so it needn't be nearer the real one than the gap without.", "r²SCAN+rVV10 can choose the wrong magnetic order, or give one to a crystal that really has none."], "caution": "The crystal's structure or ground state is in some doubt; see the notes after the results.", "structure": {"cell": {"a": 8.71, "c": 21.026}, "sites": [["Li", "3a", 0, 0, 0], ["Li", "9e", 0.5, 0, 0], ["Y", "9d", 0.5, 0, 0.5], ["Np", "3b", 0, 0, 0.5], ["Te", "6c", 0, 0, 0.2516], ["Te", "18h", 0.1637, 0.8363, 0.0809]], "relaxed_in": "r²SCAN+rVV10", "starting_structure": "a calculated one from the Alexandria database"}, "values": {"mean_charges_e": {"Li": 0.91, "Y": 1.86, "Np": 1.66, "Te": -1.36}, "mean_basin_volumes_Å3": {"Li": 4.3, "Y": 16.3, "Np": 23.2, "Te": 46.4}}, "ground_state": {"method": "r²SCAN+rVV10", "program": "our DFT code", "energy_above_hull_meV_per_atom": 2, "magnetic_order": "ferromagnetic", "kind_of_order_is_decided_in_this_method": false}, "notes_on_the_results": {"notes": ["The remaining notes are on the crystal's structure and ground state.", "The magnetic order is undecided, since the states that were compared may fill their orbitals differently."]}, "run_times": {"this_property": ["Our DFT code, r²SCAN+rVV10 single point with Bader charges (16 atoms, 128 k-points, spin-polarised): 58 s on 16 vCPUs (Intel Xeon)."]}}